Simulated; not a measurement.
{"film": "amorphous InGaZnO₄ of low density (5.24 g/cm³)", "defect": "one H in an oxygen vacancy", "method": "Plane-wave PAW DFT in VASP 6.6.1, with the potentials In_d, Ga_d_GW, Zn, O and H, at 450 eV, in a periodic amorphous cell of about 72 metal atoms, made self-consistent at the one k-point (¼, ¼, ¼). Each run begins with a rough one in PBEsol, which in a charged cell gives a BRMIX warning, as it starts from neutral atoms. Every run is a single point at a structure that r²SCAN relaxed in our DFT code, in a cell that a learned potential had quenched. A defect's structure is a minimum from a search about one site. It needn't be the lowest there, nor its charge the stable one. The cell has one defect for about 100 O, and a uniform background cancels any charge. Its O are matched to the perfect film's by the least movement, which also names any vacant site, and a distance from the defect is from the nearest of that site and its H. r²SCAN and LAK are meta-GGAs, and HSE06 is a screened hybrid. A quadrupole coupling, as NMR sees it, is C_Q = eQV_zz/h, where V_zz is the largest principal value in size of the electric field gradient at the nucleus, with the atoms at rest and no spin. η is that tensor's asymmetry, from 0 to 1, and near 1 the sign of C_Q means little. Q is 2.85783 for ²H, −25.58 for ¹⁷O, 772 for ¹¹⁵In, 107 for ⁷¹Ga and 122 for ⁶⁷Zn, in mb (Pyykkö, Mol. Phys. 116, 1328, 2018), the last good to 8%. The cores are frozen, so their polarisation is left out. The atoms described are any H, any hydroxyl's O, the nearest metal to any H on metal and, where electrons are trapped, the nearby metal or pair of metals whose spheres gain most s electrons in r²SCAN. Beside an H, those must also match the metals that hold the electrons in our DFT code. If that leaves no O or no metal, the most changed one is added, which is that within 4 Å whose 1s level the defect moves most, up or down. In, Ga and Zn count as bonded to O within 2.65, 2.35 and 2.5 Å, and to H within 2.45, 2.2 and 2.25, and H to O within 1.3.", "film's_making": "The film is modelled by 8 cubic, periodic and stoichiometric cells of 168 atoms, with no surface and no hydrogen of their own. A learned potential cooled each from a melt, at 10 K/ps from 1,900 to 700 K, in a swollen box that it then released, which left it less dense, with wider voids. r²SCAN relaxed the cells to zero pressure, though a cube keeps a shear stress of about 1 GPa, and aged them: it put a vacancy (neutral, and +2) or a proton at each O, or a hydride beside each metal atom, relaxed, undid that and relaxed again, and kept any form that was over 0.04 eV lower with no O–O or metal–metal bond. A wider search can still find lower ones. A sputtered or ALD film isn't made so, and its structure may differ.", "known_errors": "Against PySCF's r²SCAN with all electrons in 11 small molecules, the gradients at In, Ga and Zn were on average 10 to 12% too small with the usual potentials, and 2 to 4% with semicore ones, which free the next s and p shells. With either they were about 4% too small at O, and 3% too large at H. In four cells of amorphous InGaZnO₄, semicore potentials raised In's by 10%, Ga's by 9% and Zn's by 4%. No value here is corrected for that. In five defects' cells with the usual potentials, a cutoff of 600 eV or four k-points moved an element's in r²SCAN by under 1% on average. No larger cell was tried, and no second code has repeated a film.", "lab_check": "Against seven measured couplings of Zn, Ga and O in crystalline oxides and hydroxides, r²SCAN's median miss was 20%, which misses our bar of 15%, LAK's 20% and HSE06's 18%. r²SCAN's were 20 to 26% too small at three Ga, 43% at the one Zn, and up to 17% too large at three O. With semicore potentials, which we tried afterwards, its median miss was 18%. We found none at In or H, or in a film.", "series": "Quadrupole couplings: single H atoms in oxygen vacancies in amorphous InGaZnO₄ of low density (5.24 g/cm³)", "cell": {"name": "cell 6, site 162, from a later search", "atoms_with_no_defect": "In24 Ga24 Zn24 O96", "side_Å": 13.49, "film's_density_g/cm³": 5.24}, "charge": "−1", "hydrogen_is": "H on metal", "metals_about_the_vacant_site_in_the_perfect_film": "InZn2", "atoms_within_4_Å_of_the_defect_or_described_below,_by_their_numbers_in_this_cell,_xyz_in_Å": "the vacant site: 1.93 1.59 -0.11; H 167: 0.00 0.00 0.00; Zn 53: 1.38 0.78 -0.88; Ga 31: 0.32 -1.47 0.52; In 1: 0.77 3.10 -0.04; O 117: 3.02 -0.41 -1.16; O 150: 2.58 3.94 -1.01; O 137: 0.60 -2.51 -0.95; O 101: 1.89 -1.44 1.48; O 136: -1.11 -2.16 1.45; O 75: -1.32 2.24 -1.14; Zn 57: 4.74 1.82 0.19; O 157: 0.63 0.80 -2.65; O 96: -2.35 0.62 1.64; Ga 37: 3.42 -1.04 0.57; O 89: 4.56 0.25 1.25; O 165: -1.61 -1.13 -2.64; In 16: -1.44 0.95 -2.83; Ga 33: 3.33 4.58 0.54; Ga 29: -2.72 -1.22 1.67; In 20: -3.07 1.66 -0.15; O 122: 1.83 4.69 1.58; O 144: 4.70 3.49 1.05; O 134: 5.14 1.57 -1.70; Ga 24: 4.22 0.21 -2.52; In 15: -0.24 -2.71 -2.84; O 138: -0.64 4.61 0.21", "about_this_form": ["A wider search in r²SCAN has since found a lower form at this site and charge.", "Its H is bonded as at charge +1, and metals nearby trap the two further electrons. Except in Ga-rich films with no In, such forms nearly always lie over their site's form at +1 in HSE06, even with the Fermi level at the conduction edge."], "nuclei": [{"nucleus": "²H of atom 167", "is": "an H on metal", "neighbours_(and_how_many_O_each_metal_has)": "Ga at 1.59 Å (3 O), Zn at 1.81 Å (2 O); nearest O at 2.75 and 2.79 Å", "C_Q_MHz": {"r²SCAN": 0.066, "LAK": 0.069, "HSE06": 0.067}, "η": {"r²SCAN": 0.44, "LAK": 0.43, "HSE06": 0.46}}, {"nucleus": "¹⁷O of atom 89", "is": "the most changed O within 4 Å", "neighbours_(and_how_many_O_each_metal_has)": "Ga at 1.84 Å (4 O), Zn at 1.87 Å (3 O), Zn at 1.90 Å (3 O)", "from_the_defect_Å": 3.25, "in_the_perfect_film": "Ga at 1.81 Å (4 O), Zn at 1.87 Å (3 O), Zn at 1.98 Å (4 O)", "moved_from_there_Å": 0.1, "in_the_perfect_film_in_r²SCAN": {"C_Q_MHz": 5.4, "η": 0.39}, "C_Q_MHz": {"r²SCAN": 5.34, "LAK": 4.82, "HSE06": 5.53}, "η": {"r²SCAN": 0.24, "LAK": 0.24, "HSE06": 0.22}}, {"nucleus": "⁷¹Ga of atom 31", "is": "the nearest metal to an H on metal", "neighbours": "O at 1.82, 1.83 and 1.85 Å; H at 1.59 Å; nearest metal Zn at 2.86 Å", "from_the_defect_Å": 1.59, "in_the_perfect_film": "O at 1.80, 1.80, 1.82 and 1.92 Å; nearest metal Ga at 2.90 Å", "moved_from_there_Å": 0.58, "in_the_perfect_film_in_r²SCAN": {"C_Q_MHz": 26.9, "η": 0.28}, "C_Q_MHz": {"r²SCAN": 5.0, "LAK": 4.8, "HSE06": 5.0}, "η": {"r²SCAN": 0.16, "LAK": 0.2, "HSE06": 0.18}}, {"nucleus": "¹¹⁵In of atom 1", "is": "a metal with a share of the trapped electrons", "neighbours": "O at 2.07, 2.22, 2.50 and 2.51 Å; nearest metal Zn at 2.54 Å", "from_the_defect_Å": 1.91, "in_the_perfect_film": "O at 2.08, 2.08, 2.15, 2.21 and 2.31 Å; nearest metal In at 3.00 Å", "moved_from_there_Å": 0.79, "s_electrons_gained_in_r²SCAN": 0.23, "in_the_perfect_film_in_r²SCAN": {"C_Q_MHz": 349, "η": 0.59}, "C_Q_MHz": {"r²SCAN": -542, "LAK": -537, "HSE06": -572}, "η": {"r²SCAN": 0.65, "LAK": 0.64, "HSE06": 0.63}}, {"nucleus": "⁶⁷Zn of atom 53", "is": "a metal with a share of the trapped electrons", "neighbours": "O at 1.92 and 2.05 Å; H at 1.81 Å; nearest metal In at 2.54 Å", "from_the_defect_Å": 1.25, "in_the_perfect_film": "O at 1.89, 1.93, 1.96 and 2.11 Å; nearest metal Ga at 2.93 Å", "moved_from_there_Å": 0.71, "s_electrons_gained_in_r²SCAN": 0.06, "in_the_perfect_film_in_r²SCAN": {"C_Q_MHz": 27.4, "η": 0.96}, "C_Q_MHz": {"r²SCAN": -17.3, "LAK": -17.7, "HSE06": -17.9}, "η": {"r²SCAN": 0.82, "LAK": 0.79, "HSE06": 0.82}}], "other_atoms_within_4_Å": {"columns": "the atom (and its neighbours), its distance from the defect in Å, C_Q in MHz in the perfect film in r²SCAN, the same here in r²SCAN, LAK and HSE06, and η here in r²SCAN", "rows": ["O 117 (Ga2Zn, was InGa2Zn) 2.51 -3.32 3.98 3.76 4.10 0.69", "O 150 (In2Ga) 2.60 4.49 3.94 3.60 4.16 0.75", "O 137 (InGa2, was InGaZn) 2.75 5.41 3.89 3.56 4.08 0.72", "O 101 (Ga2Zn) 2.79 -3.87 3.72 3.46 3.84 0.93", "O 136 (Ga3) 2.83 5.43 5.43 4.96 5.66 0.07", "O 75 (In4) 2.84 1.81 2.29 2.22 2.41 0.29", "Zn 57 (3 O, was 4 O) 2.84 10.4 50.9 51.9 51.3 0.11", "O 157 (InGaZn) 2.84 3.24 4.92 4.50 5.13 0.25", "O 96 (InGa2) 2.93 4.68 4.70 4.41 4.79 0.38", "Ga 37 (4 O) 3.10 -15.4 14.0 13.9 14.6 0.93", "O 165 (In3) 3.30 4.99 5.00 4.40 5.35 0.16", "In 16 (5 O) 3.31 75 41 41 44 0.51", "Ga 33 (4 O) 3.36 13.4 7.4 7.5 7.6 0.83", "Ga 29 (4 O) 3.42 -12.1 -12.7 -12.7 -13.2 0.17", "In 20 (5 O) 3.49 -298 -296 -291 -313 0.43", "O 122 (In2GaZn, was InGaZn) 3.53 3.96 2.33 2.14 2.45 0.92", "O 144 (Ga2Zn) 3.55 5.49 5.84 5.43 6.03 0.35", "O 134 (Ga2Zn) 3.59 5.55 5.32 4.89 5.51 0.13", "Ga 24 (4 O) 3.60 23.6 15.9 15.8 16.4 0.54", "In 15 (6 O) 3.94 220 -333 -332 -352 0.75", "O 138 (In3) 3.97 4.72 4.31 3.89 4.56 0.37"]}, "run_times": ["r²SCAN ground state, with core levels and field gradients, in VASP, 2 runs (168 atoms): 827 to 908 s each on 16 vCPUs (AMD EPYC).", "LAK ground state, with core levels and field gradients, in VASP (168 atoms): 1,126 s on 16 vCPUs (Intel Xeon).", "HSE06 ground state, with core levels and field gradients, in VASP (168 atoms): 3,940 s on 16 vCPUs (AMD EPYC)."]}